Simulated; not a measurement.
{"material": "amorphous Sr₀.₆Be₀.₄O₁ on GaN", "family": "amorphous insulators on GaN and silicon carbide", "design": {"channel": "GaN", "host": "Sr", "guest": "Be", "share": 0.4, "nitrogen": 0}, "what": "one periodic stack of amorphous Sr₀.₆Be₀.₄O₁ and GaN(0001), with two interfaces", "formula": "Be24Ga120Sr36H18N120O69", "method": "Quenched from the melt with the learned potential PET-MAD, and partly relaxed in r²SCAN with the channel's inner planes held. The barriers use this stack's line-up, HSE06 edges for the channel, and dielectric-dependent PBE0 edges for the vibrating glass. The channel is two mirrored halves, whose backs are capped with hydrogen and face each other across a gap.", "check_against_measurements": {"summary": "Barriers for holes were compared with 18 photoemission values from three groups, mostly of simple oxides on GaN. A change of insulator within one group's values was 0.63 eV off, against 1.03 eV for predicting no change, but among the metal oxides alone it was hardly better than predicting no change. Barriers for electrons failed the same check (1.6 eV off, no better than no change), and oxynitrides, the interface's own dipole and the other properties are unchecked.", "properties": {"barrier for holes": {"bar": "missed, with an error in a change of 0.63 eV, where 0.5 was allowed and predicting no change gives 1.03", "least_change_taken_as_resolved": "0.65 eV"}}, "failed": {"barrier for electrons": "an error in a change of 1.63 eV, against a bar of 0.50 and 1.60 for predicting no change"}}, "caveats": ["The hybrid's gaps of these glasses can miss those of real films by about 2 eV either way. Silica's is 9.9 eV against a measured 8.9 (Afanas'ev and Stesmans, 2000), and MgO's barriers on GaN are 2.3 eV for holes and 0.1 for electrons, against a measured 1.2 and 2.8 (Supardan and colleagues, 2019)."], "caution": "Some of these results are doubtful; see the notes after them.", "quench_ps": 13.8, "barriers_ev": {"electrons": 1.556, "holes": 0.803}, "r2scan_gap_at_one_k_point_ev": 2.008, "largest_force_left_ev_angstrom": 0.067, "structure_from_learned_potential": {"lattice_angstrom": [[9.567, 5.524, 0.0], [-9.567, 5.524, 0.0], [0.0, 0.0, 50.744]], "sites_fractional": [["Ga", 0.0042, 0.4992, 0.5559], ["Ga", 0.1606, 0.83, 0.5552], ["Ga", 0.0035, 0.0057, 0.557], ["Ga", 0.1655, 0.3303, 0.5461], ["Ga", 0.3302, 0.6668, 0.5447], ["Ga", 0.341, 0.1661, 0.5552], ["Ga", 0.4975, 0.4995, 0.5544], ["Ga", 0.6579, 0.8294, 0.5565], ["Ga", 0.4954, 0.9994, 0.5425], ["Ga", 0.6726, 0.3423, 0.5554], ["Ga", 0.8304, 0.6844, 0.5545], ["Ga", 0.8311, 0.16, 0.5556], ["N", 0.1632, 0.6658, 0.5397], ["N", 0.3262, 0.9952, 0.5393], ["N", 0.1743, 0.1679, 0.5406], ["N", 0.3307, 0.5, 0.539], ["N", 0.4977, 0.8324, 0.5382], ["N", 0.5032, 0.335, 0.541], ["N", 0.6568, 0.6668, 0.5404], ["N", 0.8301, 0.9942, 0.542], ["N", 0.6667, 0.1681, 0.541], ["N", 0.8401, 0.5103, 0.5427], ["N", 0.0036, 0.8424, 0.5408], ["N", 0.9958, 0.3286, 0.5407], ["Ga", 0.1633, 0.6668, 0.5012], ["Ga", 0.3285, 0.9992, 0.5009], ["Ga", 0.1669, 0.1635, 0.5017], ["Ga", 0.335, 0.4992, 0.5], ["Ga", 0.5025, 0.8327, 0.4995], ["Ga", 0.5008, 0.3334, 0.5028], ["Ga", 0.6659, 0.667, 0.5024], ["Ga", 0.8334, 0.9985, 0.5034], ["Ga", 0.6708, 0.1711, 0.5015], ["Ga", 0.8344, 0.5028, 0.5035], ["Ga", 0.9997, 0.8347, 0.5028], ["Ga", 0.9976, 0.3331, 0.5016], ["N", 0.0, 0.5, 0.4891], ["N", 0.1667, 0.8333, 0.4891], ["N", 0.0, 0.0, 0.4891], ["N", 0.1667, 0.3333, 0.4891], ["N", 0.3333, 0.6667, 0.4891], ["N", 0.3333, 0.1667, 0.4891], ["N", 0.5, 0.5, 0.4891], ["N", 0.6667, 0.8333, 0.4891], ["N", 0.5, 0.0, 0.4891], ["N", 0.6667, 0.3333, 0.4891], ["N", 0.8333, 0.6667, 0.4891], ["N", 0.8333, 0.1667, 0.4891], ["Ga", 0.0, 0.5, 0.4506], ["Ga", 0.1667, 0.8333, 0.4506], ["Ga", 0.0, 0.0, 0.4506], ["Ga", 0.1667, 0.3333, 0.4506], ["Ga", 0.3333, 0.6667, 0.4506], ["Ga", 0.3333, 0.1667, 0.4506], ["Ga", 0.5, 0.5, 0.4506], ["Ga", 0.6667, 0.8333, 0.4506], ["Ga", 0.5, 0.0, 0.4506], ["Ga", 0.6667, 0.3333, 0.4506], ["Ga", 0.8333, 0.6667, 0.4506], ["Ga", 0.8333, 0.1667, 0.4506], ["N", 0.1667, 0.6667, 0.4379], ["N", 0.3333, 1.0, 0.4379], ["N", 0.1667, 0.1667, 0.4379], ["N", 0.3333, 0.5, 0.4379], ["N", 0.5, 0.8333, 0.4379], ["N", 0.5, 0.3333, 0.4379], ["N", 0.6667, 0.6667, 0.4379], ["N", 0.8333, 1.0, 0.4379], ["N", 0.6667, 0.1667, 0.4379], ["N", 0.8333, 0.5, 0.4379], ["N", 0.0, 0.8333, 0.4379], ["N", 1.0, 0.3333, 0.4379], ["Ga", 0.1667, 0.6667, 0.3994], ["Ga", 0.3333, 1.0, 0.3994], ["Ga", 0.1667, 0.1667, 0.3994], ["Ga", 0.3333, 0.5, 0.3994], ["Ga", 0.5, 0.8333, 0.3994], ["Ga", 0.5, 0.3333, 0.3994], ["Ga", 0.6667, 0.6667, 0.3994], ["Ga", 0.8333, 1.0, 0.3994], ["Ga", 0.6667, 0.1667, 0.3994], ["Ga", 0.8333, 0.5, 0.3994], ["Ga", 0.0, 0.8333, 0.3994], ["Ga", 1.0, 0.3333, 0.3994], ["N", 0.0, 0.5, 0.3868], ["N", 0.1667, 0.8333, 0.3868], ["N", 0.0, 0.0, 0.3868], ["N", 0.1667, 0.3333, 0.3868], ["N", 0.3333, 0.6667, 0.3868], ["N", 0.3333, 0.1667, 0.3868], ["N", 0.5, 0.5, 0.3868], ["N", 0.6667, 0.8333, 0.3868], ["N", 0.5, 0.0, 0.3868], ["N", 0.6667, 0.3333, 0.3868], ["N", 0.8333, 0.6667, 0.3868], ["N", 0.8333, 0.1667, 0.3868], ["Ga", 0.0, 0.5, 0.3482], ["Ga", 0.1667, 0.8333, 0.3482], ["Ga", 0.0, 0.0, 0.3482], ["Ga", 0.1667, 0.3333, 0.3482], ["Ga", 0.3333, 0.6667, 0.3482], ["Ga", 0.3333, 0.1667, 0.3482], ["Ga", 0.5, 0.5, 0.3482], ["Ga", 0.6667, 0.8333, 0.3482], ["Ga", 0.5, 0.0, 0.3482], ["Ga", 0.6667, 0.3333, 0.3482], ["Ga", 0.8333, 0.6667, 0.3482], ["Ga", 0.8333, 0.1667, 0.3482], ["N", 0.1667, 0.6667, 0.3356], ["N", 0.3333, 1.0, 0.3356], ["N", 0.1667, 0.1667, 0.3356], ["N", 0.3333, 0.5, 0.3356], ["N", 0.5, 0.8333, 0.3356], ["N", 0.5, 0.3333, 0.3356], ["N", 0.6667, 0.6667, 0.3356], ["N", 0.8333, 1.0, 0.3356], ["N", 0.6667, 0.1667, 0.3356], ["N", 0.8333, 0.5, 0.3356], ["N", 0.0, 0.8333, 0.3356], ["N", 1.0, 0.3333, 0.3356], ["H", 0.3333, 1.0, 0.3155], ["H", 0.1667, 0.1667, 0.3155], ["H", 0.3333, 0.5, 0.3155], ["H", 0.5, 0.8333, 0.3155], ["H", 0.6667, 0.6667, 0.3155], ["H", 0.6667, 0.1667, 0.3155], ["H", 0.8333, 0.5, 0.3155], ["H", 0.0, 0.8333, 0.3155], ["H", 1.0, 0.3333, 0.3155], ["Ga", 0.0059, 0.5015, 0.9996], ["Ga", 0.1734, 0.837, 0.9976], ["Ga", 0.9956, 0.9919, 0.9989], ["Ga", 0.1726, 0.3284, 0.001], ["Ga", 0.3333, 0.6634, 0.0013], ["Ga", 0.3406, 0.1647, 0.9978], ["Ga", 0.4996, 0.5069, 0.9985], ["Ga", 0.6683, 0.8336, 0.0021], ["Ga", 0.4963, 0.9959, 0.0008], ["Ga", 0.6677, 0.3322, 0.0073], ["Ga", 0.8349, 0.6602, 0.9982], ["Ga", 0.8324, 0.1622, 0.9984], ["N", 0.1684, 0.6683, 0.0124], ["N", 0.3361, 0.0012, 0.0134], ["N", 0.1695, 0.1582, 0.0118], ["N", 0.3347, 0.4979, 0.0142], ["N", 0.4993, 0.8319, 0.0138], ["N", 0.5018, 0.3387, 0.0115], ["N", 0.6708, 0.666, 0.0119], ["N", 0.8341, 0.0008, 0.0133], ["N", 0.6668, 0.164, 0.0128], ["N", 0.8367, 0.4971, 0.0134], ["N", 0.0008, 0.8257, 0.0115], ["N", 0.0003, 0.3293, 0.0111], ["Ga", 0.1673, 0.668, 0.0508], ["Ga", 0.333, 0.9998, 0.0511], ["Ga", 0.1668, 0.1646, 0.0504], ["Ga", 0.3337, 0.5, 0.0517], ["Ga", 0.4995, 0.833, 0.0517], ["Ga", 0.4974, 0.3338, 0.0513], ["Ga", 0.6674, 0.6661, 0.0507], ["Ga", 0.8343, 0.0005, 0.0513], ["Ga", 0.6669, 0.1642, 0.0519], ["Ga", 0.836, 0.5022, 0.0519], ["Ga", 0.0007, 0.8324, 0.0502], ["Ga", 0.9999, 0.3327, 0.0504], ["N", 0.0, 0.5, 0.0638], ["N", 0.1667, 0.8333, 0.0638], ["N", 0.0, 0.0, 0.0638], ["N", 0.1667, 0.3333, 0.0638], ["N", 0.3333, 0.6667, 0.0638], ["N", 0.3333, 0.1667, 0.0638], ["N", 0.5, 0.5, 0.0638], ["N", 0.6667, 0.8333, 0.0638], ["N", 0.5, 0.0, 0.0638], ["N", 0.6667, 0.3333, 0.0638], ["N", 0.8333, 0.6667, 0.0638], ["N", 0.8333, 0.1667, 0.0638], ["Ga", 0.0, 0.5, 0.1024], ["Ga", 0.1667, 0.8333, 0.1024], ["Ga", 0.0, 0.0, 0.1024], ["Ga", 0.1667, 0.3333, 0.1024], ["Ga", 0.3333, 0.6667, 0.1024], ["Ga", 0.3333, 0.1667, 0.1024], ["Ga", 0.5, 0.5, 0.1024], ["Ga", 0.6667, 0.8333, 0.1024], ["Ga", 0.5, 0.0, 0.1024], ["Ga", 0.6667, 0.3333, 0.1024], ["Ga", 0.8333, 0.6667, 0.1024], ["Ga", 0.8333, 0.1667, 0.1024], ["N", 0.1667, 0.6667, 0.115], ["N", 0.3333, 1.0, 0.115], ["N", 0.1667, 0.1667, 0.115], ["N", 0.3333, 0.5, 0.115], ["N", 0.5, 0.8333, 0.115], ["N", 0.5, 0.3333, 0.115], ["N", 0.6667, 0.6667, 0.115], ["N", 0.8333, 1.0, 0.115], ["N", 0.6667, 0.1667, 0.115], ["N", 0.8333, 0.5, 0.115], ["N", 0.0, 0.8333, 0.115], ["N", 1.0, 0.3333, 0.115], ["Ga", 0.1667, 0.6667, 0.1535], ["Ga", 0.3333, 1.0, 0.1535], ["Ga", 0.1667, 0.1667, 0.1535], ["Ga", 0.3333, 0.5, 0.1535], ["Ga", 0.5, 0.8333, 0.1535], ["Ga", 0.5, 0.3333, 0.1535], ["Ga", 0.6667, 0.6667, 0.1535], ["Ga", 0.8333, 1.0, 0.1535], ["Ga", 0.6667, 0.1667, 0.1535], ["Ga", 0.8333, 0.5, 0.1535], ["Ga", 0.0, 0.8333, 0.1535], ["Ga", 1.0, 0.3333, 0.1535], ["N", 0.0, 0.5, 0.1662], ["N", 0.1667, 0.8333, 0.1662], ["N", 0.0, 0.0, 0.1662], ["N", 0.1667, 0.3333, 0.1662], ["N", 0.3333, 0.6667, 0.1662], ["N", 0.3333, 0.1667, 0.1662], ["N", 0.5, 0.5, 0.1662], ["N", 0.6667, 0.8333, 0.1662], ["N", 0.5, 0.0, 0.1662], ["N", 0.6667, 0.3333, 0.1662], ["N", 0.8333, 0.6667, 0.1662], ["N", 0.8333, 0.1667, 0.1662], ["Ga", 0.0, 0.5, 0.2047], ["Ga", 0.1667, 0.8333, 0.2047], ["Ga", 0.0, 0.0, 0.2047], ["Ga", 0.1667, 0.3333, 0.2047], ["Ga", 0.3333, 0.6667, 0.2047], ["Ga", 0.3333, 0.1667, 0.2047], ["Ga", 0.5, 0.5, 0.2047], ["Ga", 0.6667, 0.8333, 0.2047], ["Ga", 0.5, 0.0, 0.2047], ["Ga", 0.6667, 0.3333, 0.2047], ["Ga", 0.8333, 0.6667, 0.2047], ["Ga", 0.8333, 0.1667, 0.2047], ["N", 0.1667, 0.6667, 0.2173], ["N", 0.3333, 1.0, 0.2173], ["N", 0.1667, 0.1667, 0.2173], ["N", 0.3333, 0.5, 0.2173], ["N", 0.5, 0.8333, 0.2173], ["N", 0.5, 0.3333, 0.2173], ["N", 0.6667, 0.6667, 0.2173], ["N", 0.8333, 1.0, 0.2173], ["N", 0.6667, 0.1667, 0.2173], ["N", 0.8333, 0.5, 0.2173], ["N", 0.0, 0.8333, 0.2173], ["N", 1.0, 0.3333, 0.2173], ["H", 0.3333, 1.0, 0.2374], ["H", 0.1667, 0.1667, 0.2374], ["H", 0.3333, 0.5, 0.2374], ["H", 0.5, 0.8333, 0.2374], ["H", 0.6667, 0.6667, 0.2374], ["H", 0.6667, 0.1667, 0.2374], ["H", 0.8333, 0.5, 0.2374], ["H", 0.0, 0.8333, 0.2374], ["H", 1.0, 0.3333, 0.2374], ["O", 0.0453, 0.6034, 0.8988], ["O", 0.8309, 0.4173, 0.7404], ["Sr", 0.7749, 0.217, 0.78], ["Sr", 0.5666, 0.4168, 0.6759], ["Sr", 0.2624, 0.7253, 0.9293], ["Be", 0.4102, 0.0888, 0.8961], ["Be", 0.8796, 0.5221, 0.951], ["O", 0.5097, 0.7273, 0.9239], ["O", 0.0804, 0.6191, 0.6532], ["Sr", 0.5139, 0.9018, 0.7634], ["Sr", 0.8873, 0.4473, 0.6795], ["Be", 0.9703, 0.393, 0.7361], ["O", 0.2018, 0.1622, 0.7087], ["Be", 0.6575, 0.3269, 0.7382], ["O", 0.5936, 0.8382, 0.5895], ["Sr", 0.5358, 0.6532, 0.6245], ["O", 0.8743, 0.0175, 0.7147], ["Sr", 0.5822, 0.0825, 0.6019], ["Be", 0.7964, 0.6945, 0.654], ["O", 0.3917, 0.1578, 0.6778], ["O", 0.5995, 0.4128, 0.7238], ["O", 0.2987, 0.2773, 0.7718], ["O", 0.4617, 0.9759, 0.6844], ["O", 0.5694, 0.1821, 0.7505], ["O", 0.4396, 0.6763, 0.7861], ["Sr", 0.3964, 0.1299, 0.7868], ["O", 0.4896, 0.535, 0.962], ["O", 0.3597, 0.0112, 0.869], ["O", 0.0465, 0.4268, 0.7096], ["O", 0.4935, 0.3047, 0.8251], ["Sr", 0.2458, 0.6853, 0.6168], ["O", 0.5494, 0.5387, 0.9027], ["Be", 0.7372, 0.1739, 0.6545], ["O", 0.996, 0.8983, 0.9059], ["Be", 0.4449, 0.5676, 0.9172], ["Be", 0.2648, 0.1802, 0.6804], ["O", 0.3567, 0.9944, 0.9205], ["O", 0.9242, 0.3264, 0.8954], ["Sr", 0.4146, 0.4649, 0.8063], ["Sr", 0.9228, 0.5998, 0.8132], ["O", 0.6235, 0.8175, 0.7317], ["O", 0.139, 0.6165, 0.8238], ["Be", 0.1238, 0.8123, 0.76], ["Sr", 0.0549, 0.1256, 0.7551], ["O", 0.2064, 0.215, 0.655], ["Be", 0.2783, 0.3796, 0.6566], ["O", 0.9631, 0.9627, 0.9642], ["O", 0.0397, 0.0673, 0.5912], ["O", 0.2016, 0.3372, 0.9658], ["Be", 0.4263, 0.9177, 0.877], ["Sr", 0.9586, 0.8487, 0.7053], ["Be", 0.5032, 0.7073, 0.9544], ["Sr", 0.024, 0.2133, 0.6882], ["O", 0.6859, 0.3439, 0.5911], ["O", 0.3602, 0.4437, 0.683], ["O", 0.5871, 0.9886, 0.8767], ["Sr", 0.1586, 0.5142, 0.8681], ["O", 0.8081, 0.6016, 0.9631], ["O", 0.4509, 0.4835, 0.5885], ["Sr", 0.5709, 0.3908, 0.9362], ["Sr", 0.6423, 0.8801, 0.6853], ["Sr", 0.2574, 0.6028, 0.6801], ["O", 0.8205, 0.7393, 0.5878], ["O", 0.7892, 0.607, 0.6908], ["Be", 0.7306, 0.5611, 0.7184], ["O", 0.6424, 0.0264, 0.6436], ["O", 0.1508, 0.8036, 0.5902], ["Sr", 0.3683, 0.3867, 0.73], ["Sr", 0.1741, 0.9907, 0.6182], ["O", 0.7415, 0.7988, 0.6554], ["Be", 0.5157, 0.1311, 0.6765], ["Sr", 0.6914, 0.1665, 0.9121], ["Sr", 0.5546, 0.748, 0.8776], ["Be", 0.8843, 0.5757, 0.7507], ["O", 0.9635, 0.7744, 0.6481], ["O", 0.7542, 0.3637, 0.8142], ["O", 0.3441, 0.6431, 0.9656], ["O", 0.6778, 0.5582, 0.8047], ["O", 0.8954, 0.2514, 0.6545], ["O", 0.3707, 0.1353, 0.5891], ["Sr", 0.3154, 0.0183, 0.7222], ["Sr", 0.3848, 0.7791, 0.8257], ["O", 0.2228, 0.878, 0.963], ["Sr", 0.597, 0.1655, 0.8447], ["O", 0.5281, 0.0201, 0.8063], ["O", 0.7933, 0.9981, 0.7664], ["O", 0.0132, 0.3443, 0.7606], ["O", 0.8077, 0.4259, 0.9271], ["Be", 0.0735, 0.7496, 0.6611], ["O", 0.4406, 0.7648, 0.6529], ["O", 0.255, 0.4718, 0.6379], ["Sr", 0.1183, 0.8256, 0.8806], ["O", 0.3873, 0.5425, 0.8499], ["O", 0.1754, 0.8556, 0.6828], ["O", 0.2863, 0.4761, 0.9226], ["O", 0.3565, 0.9421, 0.6388], ["O", 0.0111, 0.655, 0.7685], ["Be", 0.9206, 0.4595, 0.9047], ["O", 0.048, 0.4968, 0.5903], ["O", 0.6899, 0.548, 0.6388], ["O", 0.659, 0.2456, 0.6679], ["O", 0.0952, 0.9242, 0.749], ["O", 0.3904, 0.1626, 0.9629], ["O", 0.791, 0.1306, 0.9618], ["O", 0.8184, 0.1485, 0.5909], ["Be", 0.6413, 0.4097, 0.8138], ["Sr", 0.0175, 0.3266, 0.9399], ["Sr", 0.8922, 0.5914, 0.6106], ["Be", 0.317, 0.4808, 0.9541], ["Be", 0.7662, 0.951, 0.7369], ["Sr", 0.0382, 0.3014, 0.6141], ["O", 0.0015, 0.5113, 0.9636], ["Be", 0.3186, 0.9395, 0.6687], ["Sr", 0.802, 0.7866, 0.9348], ["Sr", 0.4392, 0.3706, 0.8694], ["Sr", 0.6918, 0.7312, 0.7721], ["Sr", 0.5024, 0.3425, 0.6134], ["Sr", 0.1577, 0.0473, 0.938], ["O", 0.3346, 0.7595, 0.8771], ["O", 0.5117, 0.995, 0.9635], ["O", 0.5255, 0.2411, 0.8963], ["Be", 0.4808, 0.9198, 0.6507], ["Be", 0.6496, 0.9885, 0.9619], ["O", 0.6402, 0.8427, 0.9661], ["Sr", 0.8168, 0.9401, 0.614], ["Be", 0.3774, 0.0111, 0.9526], ["O", 0.8099, 0.6532, 0.7415], ["O", 0.2772, 0.8463, 0.7611], ["Sr", 0.1827, 0.5819, 0.7769]]}, "structure_after_r2scan": {"lattice_angstrom": [[9.567, 5.524, 0.0], [-9.567, 5.524, 0.0], [0.0, 0.0, 50.744]], "sites_fractional": [["Ga", 0.0031, 0.4996, 0.5561], ["Ga", 0.1591, 0.8303, 0.5548], ["Ga", 0.0026, 0.0062, 0.5562], ["Ga", 0.1652, 0.3299, 0.5472], ["Ga", 0.3302, 0.6667, 0.5456], ["Ga", 0.3401, 0.166, 0.5549], ["Ga", 0.4966, 0.4994, 0.5547], ["Ga", 0.6562, 0.8289, 0.5562], ["Ga", 0.4954, 0.9997, 0.5429], ["Ga", 0.6715, 0.3421, 0.5555], ["Ga", 0.8297, 0.684, 0.5541], ["Ga", 0.8309, 0.1599, 0.5559], ["N", 0.1633, 0.6658, 0.54], ["N", 0.3261, 0.9952, 0.5393], ["N", 0.1739, 0.1682, 0.5403], ["N", 0.33, 0.4997, 0.5393], ["N", 0.4968, 0.8324, 0.5381], ["N", 0.5027, 0.3354, 0.541], ["N", 0.6559, 0.6665, 0.5403], ["N", 0.8287, 0.9944, 0.5418], ["N", 0.6667, 0.1686, 0.541], ["N", 0.8392, 0.5103, 0.5426], ["N", 0.0022, 0.8422, 0.5403], ["N", 0.9959, 0.329, 0.541], ["Ga", 0.1635, 0.6667, 0.5015], ["Ga", 0.3286, 0.9993, 0.501], ["Ga", 0.1671, 0.1642, 0.5018], ["Ga", 0.3346, 0.4991, 0.5005], ["Ga", 0.5021, 0.8325, 0.4998], ["Ga", 0.5008, 0.3337, 0.5029], ["Ga", 0.6656, 0.6668, 0.5025], ["Ga", 0.833, 0.9985, 0.5034], ["Ga", 0.6706, 0.1711, 0.5017], ["Ga", 0.8343, 0.5027, 0.5036], ["Ga", 0.9996, 0.8347, 0.5026], ["Ga", 0.9978, 0.333, 0.502], ["N", 0.0, 0.5, 0.4891], ["N", 0.1667, 0.8333, 0.4891], ["N", 0.0, 0.0, 0.4891], ["N", 0.1667, 0.3333, 0.4891], ["N", 0.3333, 0.6667, 0.4891], ["N", 0.3333, 0.1667, 0.4891], ["N", 0.5, 0.5, 0.4891], ["N", 0.6667, 0.8333, 0.4891], ["N", 0.5, 0.0, 0.4891], ["N", 0.6667, 0.3333, 0.4891], ["N", 0.8333, 0.6667, 0.4891], ["N", 0.8333, 0.1667, 0.4891], ["Ga", 0.0, 0.5, 0.4506], ["Ga", 0.1667, 0.8333, 0.4506], ["Ga", 0.0, 0.0, 0.4506], ["Ga", 0.1667, 0.3333, 0.4506], ["Ga", 0.3333, 0.6667, 0.4506], ["Ga", 0.3333, 0.1667, 0.4506], ["Ga", 0.5, 0.5, 0.4506], ["Ga", 0.6667, 0.8333, 0.4506], ["Ga", 0.5, 0.0, 0.4506], ["Ga", 0.6667, 0.3333, 0.4506], ["Ga", 0.8333, 0.6667, 0.4506], ["Ga", 0.8333, 0.1667, 0.4506], ["N", 0.1667, 0.6667, 0.4379], ["N", 0.3333, 1.0, 0.4379], ["N", 0.1667, 0.1667, 0.4379], ["N", 0.3333, 0.5, 0.4379], ["N", 0.5, 0.8333, 0.4379], ["N", 0.5, 0.3333, 0.4379], ["N", 0.6667, 0.6667, 0.4379], ["N", 0.8333, 1.0, 0.4379], ["N", 0.6667, 0.1667, 0.4379], ["N", 0.8333, 0.5, 0.4379], ["N", 0.0, 0.8333, 0.4379], ["N", 1.0, 0.3333, 0.4379], ["Ga", 0.1667, 0.6667, 0.3994], ["Ga", 0.3333, 1.0, 0.3994], ["Ga", 0.1667, 0.1667, 0.3994], ["Ga", 0.3333, 0.5, 0.3994], ["Ga", 0.5, 0.8333, 0.3994], ["Ga", 0.5, 0.3333, 0.3994], ["Ga", 0.6667, 0.6667, 0.3994], ["Ga", 0.8333, 1.0, 0.3994], ["Ga", 0.6667, 0.1667, 0.3994], ["Ga", 0.8333, 0.5, 0.3994], ["Ga", 0.0, 0.8333, 0.3994], ["Ga", 1.0, 0.3333, 0.3994], ["N", 0.0, 0.5, 0.3868], ["N", 0.1667, 0.8333, 0.3868], ["N", 0.0, 0.0, 0.3868], ["N", 0.1667, 0.3333, 0.3868], ["N", 0.3333, 0.6667, 0.3868], ["N", 0.3333, 0.1667, 0.3868], ["N", 0.5, 0.5, 0.3868], ["N", 0.6667, 0.8333, 0.3868], ["N", 0.5, 0.0, 0.3868], ["N", 0.6667, 0.3333, 0.3868], ["N", 0.8333, 0.6667, 0.3868], ["N", 0.8333, 0.1667, 0.3868], ["Ga", 0.0, 0.5, 0.3482], ["Ga", 0.1667, 0.8333, 0.3482], ["Ga", 0.0, 0.0, 0.3482], ["Ga", 0.1667, 0.3333, 0.3482], ["Ga", 0.3333, 0.6667, 0.3482], ["Ga", 0.3333, 0.1667, 0.3482], ["Ga", 0.5, 0.5, 0.3482], ["Ga", 0.6667, 0.8333, 0.3482], ["Ga", 0.5, 0.0, 0.3482], ["Ga", 0.6667, 0.3333, 0.3482], ["Ga", 0.8333, 0.6667, 0.3482], ["Ga", 0.8333, 0.1667, 0.3482], ["N", 0.1667, 0.6667, 0.3356], ["N", 0.3333, 1.0, 0.3356], ["N", 0.1667, 0.1667, 0.3356], ["N", 0.3333, 0.5, 0.3356], ["N", 0.5, 0.8333, 0.3356], ["N", 0.5, 0.3333, 0.3356], ["N", 0.6667, 0.6667, 0.3356], ["N", 0.8333, 1.0, 0.3356], ["N", 0.6667, 0.1667, 0.3356], ["N", 0.8333, 0.5, 0.3356], ["N", 0.0, 0.8333, 0.3356], ["N", 1.0, 0.3333, 0.3356], ["H", 0.3333, 1.0, 0.3155], ["H", 0.1667, 0.1667, 0.3155], ["H", 0.3333, 0.5, 0.3155], ["H", 0.5, 0.8333, 0.3155], ["H", 0.6667, 0.6667, 0.3155], ["H", 0.6667, 0.1667, 0.3155], ["H", 0.8333, 0.5, 0.3155], ["H", 0.0, 0.8333, 0.3155], ["H", 1.0, 0.3333, 0.3155], ["Ga", 0.0062, 0.503, 0.9994], ["Ga", 0.1734, 0.839, 0.9978], ["Ga", 0.9965, 0.9943, 0.9989], ["Ga", 0.1729, 0.3294, 0.0009], ["Ga", 0.3328, 0.6638, 0.0011], ["Ga", 0.3414, 0.1665, 0.9982], ["Ga", 0.5006, 0.5086, 0.9987], ["Ga", 0.6686, 0.8352, 0.002], ["Ga", 0.4958, 0.9964, 0.0004], ["Ga", 0.6679, 0.3331, 0.007], ["Ga", 0.8356, 0.662, 0.9983], ["Ga", 0.8325, 0.1632, 0.9982], ["N", 0.1689, 0.6697, 0.0123], ["N", 0.3371, 0.0027, 0.0135], ["N", 0.1702, 0.1601, 0.0119], ["N", 0.335, 0.4989, 0.0141], ["N", 0.499, 0.8326, 0.0137], ["N", 0.5026, 0.3404, 0.0117], ["N", 0.6715, 0.668, 0.0119], ["N", 0.8343, 0.0022, 0.0132], ["N", 0.6668, 0.1646, 0.0126], ["N", 0.8372, 0.4983, 0.0133], ["N", 0.0011, 0.828, 0.0116], ["N", 0.0007, 0.3304, 0.011], ["Ga", 0.1674, 0.6683, 0.0507], ["Ga", 0.3332, 1.0, 0.0511], ["Ga", 0.1669, 0.1649, 0.0504], ["Ga", 0.3336, 0.5001, 0.0516], ["Ga", 0.4993, 0.833, 0.0515], ["Ga", 0.4975, 0.3341, 0.0513], ["Ga", 0.6676, 0.6666, 0.0507], ["Ga", 0.8342, 0.0007, 0.0512], ["Ga", 0.6668, 0.1641, 0.0517], ["Ga", 0.836, 0.5023, 0.0518], ["Ga", 0.0007, 0.8327, 0.0501], ["Ga", 0.9999, 0.3327, 0.0503], ["N", 0.0, 0.5, 0.0638], ["N", 0.1667, 0.8333, 0.0638], ["N", 0.0, 0.0, 0.0638], ["N", 0.1667, 0.3333, 0.0638], ["N", 0.3333, 0.6667, 0.0638], ["N", 0.3333, 0.1667, 0.0638], ["N", 0.5, 0.5, 0.0638], ["N", 0.6667, 0.8333, 0.0638], ["N", 0.5, 0.0, 0.0638], ["N", 0.6667, 0.3333, 0.0638], ["N", 0.8333, 0.6667, 0.0638], ["N", 0.8333, 0.1667, 0.0638], ["Ga", 0.0, 0.5, 0.1024], ["Ga", 0.1667, 0.8333, 0.1024], ["Ga", 0.0, 0.0, 0.1024], ["Ga", 0.1667, 0.3333, 0.1024], ["Ga", 0.3333, 0.6667, 0.1024], ["Ga", 0.3333, 0.1667, 0.1024], ["Ga", 0.5, 0.5, 0.1024], ["Ga", 0.6667, 0.8333, 0.1024], ["Ga", 0.5, 0.0, 0.1024], ["Ga", 0.6667, 0.3333, 0.1024], ["Ga", 0.8333, 0.6667, 0.1024], ["Ga", 0.8333, 0.1667, 0.1024], ["N", 0.1667, 0.6667, 0.115], ["N", 0.3333, 1.0, 0.115], ["N", 0.1667, 0.1667, 0.115], ["N", 0.3333, 0.5, 0.115], ["N", 0.5, 0.8333, 0.115], ["N", 0.5, 0.3333, 0.115], ["N", 0.6667, 0.6667, 0.115], ["N", 0.8333, 1.0, 0.115], ["N", 0.6667, 0.1667, 0.115], ["N", 0.8333, 0.5, 0.115], ["N", 0.0, 0.8333, 0.115], ["N", 1.0, 0.3333, 0.115], ["Ga", 0.1667, 0.6667, 0.1535], ["Ga", 0.3333, 1.0, 0.1535], ["Ga", 0.1667, 0.1667, 0.1535], ["Ga", 0.3333, 0.5, 0.1535], ["Ga", 0.5, 0.8333, 0.1535], ["Ga", 0.5, 0.3333, 0.1535], ["Ga", 0.6667, 0.6667, 0.1535], ["Ga", 0.8333, 1.0, 0.1535], ["Ga", 0.6667, 0.1667, 0.1535], ["Ga", 0.8333, 0.5, 0.1535], ["Ga", 0.0, 0.8333, 0.1535], ["Ga", 1.0, 0.3333, 0.1535], ["N", 0.0, 0.5, 0.1662], ["N", 0.1667, 0.8333, 0.1662], ["N", 0.0, 0.0, 0.1662], ["N", 0.1667, 0.3333, 0.1662], ["N", 0.3333, 0.6667, 0.1662], ["N", 0.3333, 0.1667, 0.1662], ["N", 0.5, 0.5, 0.1662], ["N", 0.6667, 0.8333, 0.1662], ["N", 0.5, 0.0, 0.1662], ["N", 0.6667, 0.3333, 0.1662], ["N", 0.8333, 0.6667, 0.1662], ["N", 0.8333, 0.1667, 0.1662], ["Ga", 0.0, 0.5, 0.2047], ["Ga", 0.1667, 0.8333, 0.2047], ["Ga", 0.0, 0.0, 0.2047], ["Ga", 0.1667, 0.3333, 0.2047], ["Ga", 0.3333, 0.6667, 0.2047], ["Ga", 0.3333, 0.1667, 0.2047], ["Ga", 0.5, 0.5, 0.2047], ["Ga", 0.6667, 0.8333, 0.2047], ["Ga", 0.5, 0.0, 0.2047], ["Ga", 0.6667, 0.3333, 0.2047], ["Ga", 0.8333, 0.6667, 0.2047], ["Ga", 0.8333, 0.1667, 0.2047], ["N", 0.1667, 0.6667, 0.2173], ["N", 0.3333, 1.0, 0.2173], ["N", 0.1667, 0.1667, 0.2173], ["N", 0.3333, 0.5, 0.2173], ["N", 0.5, 0.8333, 0.2173], ["N", 0.5, 0.3333, 0.2173], ["N", 0.6667, 0.6667, 0.2173], ["N", 0.8333, 1.0, 0.2173], ["N", 0.6667, 0.1667, 0.2173], ["N", 0.8333, 0.5, 0.2173], ["N", 0.0, 0.8333, 0.2173], ["N", 1.0, 0.3333, 0.2173], ["H", 0.3333, 1.0, 0.2374], ["H", 0.1667, 0.1667, 0.2374], ["H", 0.3333, 0.5, 0.2374], ["H", 0.5, 0.8333, 0.2374], ["H", 0.6667, 0.6667, 0.2374], ["H", 0.6667, 0.1667, 0.2374], ["H", 0.8333, 0.5, 0.2374], ["H", 0.0, 0.8333, 0.2374], ["H", 1.0, 0.3333, 0.2374], ["O", 0.046, 0.6122, 0.9014], ["O", 0.8106, 0.4203, 0.7421], ["Sr", 0.7583, 0.2201, 0.7801], ["Sr", 0.5512, 0.429, 0.6771], ["Sr", 0.2643, 0.7325, 0.93], ["Be", 0.4062, 0.0963, 0.8964], ["Be", 0.8831, 0.528, 0.9511], ["O", 0.5066, 0.7308, 0.924], ["O", 0.066, 0.6331, 0.6538], ["Sr", 0.4964, 0.9075, 0.763], ["Sr", 0.8743, 0.4612, 0.6804], ["Be", 0.9527, 0.4024, 0.7373], ["O", 0.1887, 0.1742, 0.7102], ["Be", 0.6375, 0.3287, 0.7392], ["O", 0.5896, 0.8374, 0.5892], ["Sr", 0.5145, 0.6536, 0.6256], ["O", 0.8579, 0.0242, 0.7152], ["Sr", 0.5798, 0.0799, 0.6023], ["Be", 0.7822, 0.7024, 0.6518], ["O", 0.3698, 0.1629, 0.6768], ["O", 0.5784, 0.4139, 0.7249], ["O", 0.2829, 0.2788, 0.773], ["O", 0.4403, 0.9851, 0.6854], ["O", 0.5502, 0.1828, 0.7513], ["O", 0.4222, 0.6786, 0.7861], ["Sr", 0.3812, 0.133, 0.7881], ["O", 0.491, 0.5373, 0.9623], ["O", 0.3564, 0.0195, 0.8693], ["O", 0.0338, 0.4464, 0.7112], ["O", 0.4789, 0.309, 0.8262], ["Sr", 0.233, 0.6928, 0.6184], ["O", 0.5606, 0.5534, 0.9021], ["Be", 0.7204, 0.1863, 0.6566], ["O", 0.0002, 0.9211, 0.9059], ["Be", 0.4513, 0.5739, 0.9168], ["Be", 0.2438, 0.1876, 0.6812], ["O", 0.3495, 0.9993, 0.9206], ["O", 0.9258, 0.3362, 0.8952], ["Sr", 0.3984, 0.4674, 0.8072], ["Sr", 0.9088, 0.6056, 0.8142], ["O", 0.6068, 0.8229, 0.7316], ["O", 0.1272, 0.6217, 0.8244], ["Be", 0.1055, 0.8158, 0.7607], ["Sr", 0.0384, 0.129, 0.756], ["O", 0.181, 0.2252, 0.6568], ["Be", 0.2611, 0.3896, 0.6581], ["O", 0.9677, 0.9741, 0.9642], ["O", 0.0368, 0.0713, 0.59], ["O", 0.2017, 0.3364, 0.9656], ["Be", 0.423, 0.926, 0.8771], ["Sr", 0.9364, 0.8507, 0.7071], ["Be", 0.5023, 0.7093, 0.9545], ["Sr", 0.0097, 0.2287, 0.6908], ["O", 0.6842, 0.344, 0.5911], ["O", 0.3431, 0.4544, 0.6843], ["O", 0.5838, 0.9966, 0.8771], ["Sr", 0.1513, 0.5222, 0.8678], ["O", 0.8138, 0.61, 0.963], ["O", 0.4498, 0.4844, 0.5888], ["Sr", 0.5752, 0.4008, 0.936], ["Sr", 0.6322, 0.8911, 0.6849], ["Sr", 0.2449, 0.6174, 0.6814], ["O", 0.8204, 0.74, 0.5871], ["O", 0.7743, 0.6098, 0.6931], ["Be", 0.7125, 0.5616, 0.7204], ["O", 0.6239, 0.0392, 0.6457], ["O", 0.1461, 0.808, 0.5898], ["Sr", 0.3518, 0.3969, 0.7317], ["Sr", 0.1674, 0.9957, 0.6173], ["O", 0.7208, 0.799, 0.6546], ["Be", 0.4982, 0.1416, 0.6776], ["Sr", 0.6913, 0.1745, 0.9119], ["Sr", 0.5486, 0.7553, 0.8773], ["Be", 0.8643, 0.5782, 0.7526], ["O", 0.9473, 0.7851, 0.6461], ["O", 0.7386, 0.3691, 0.8144], ["O", 0.3426, 0.642, 0.9654], ["O", 0.6627, 0.5658, 0.8069], ["O", 0.8791, 0.262, 0.6563], ["O", 0.3692, 0.1376, 0.5889], ["Sr", 0.297, 0.0278, 0.7234], ["Sr", 0.3727, 0.7839, 0.8257], ["O", 0.2221, 0.8822, 0.9633], ["Sr", 0.5866, 0.1714, 0.8447], ["O", 0.5151, 0.0237, 0.8066], ["O", 0.7764, 0.0027, 0.7667], ["O", 0.9971, 0.3478, 0.7608], ["O", 0.8067, 0.4294, 0.9276], ["Be", 0.0567, 0.7638, 0.6608], ["O", 0.4272, 0.7759, 0.6534], ["O", 0.2445, 0.4831, 0.6384], ["Sr", 0.1211, 0.8366, 0.8828], ["O", 0.3777, 0.5488, 0.8508], ["O", 0.1532, 0.8725, 0.6825], ["O", 0.2955, 0.4695, 0.9223], ["O", 0.3385, 0.9499, 0.6397], ["O", 0.9949, 0.6592, 0.7696], ["Be", 0.9216, 0.4663, 0.9057], ["O", 0.0425, 0.4984, 0.5907], ["O", 0.6801, 0.5516, 0.639], ["O", 0.643, 0.2584, 0.6702], ["O", 0.0742, 0.9257, 0.7495], ["O", 0.3915, 0.1665, 0.9634], ["O", 0.7891, 0.1329, 0.9616], ["O", 0.8147, 0.1462, 0.5911], ["Be", 0.6263, 0.4159, 0.8149], ["Sr", 0.0195, 0.3291, 0.9393], ["Sr", 0.8844, 0.5915, 0.6111], ["Be", 0.3207, 0.4788, 0.9539], ["Be", 0.7487, 0.956, 0.7372], ["Sr", 0.0257, 0.3031, 0.6167], ["O", 0.0027, 0.5127, 0.9635], ["Be", 0.2997, 0.96, 0.6693], ["Sr", 0.8087, 0.7976, 0.9347], ["Sr", 0.4324, 0.3787, 0.8705], ["Sr", 0.6743, 0.7377, 0.7733], ["Sr", 0.5019, 0.3432, 0.614], ["Sr", 0.1631, 0.0702, 0.9381], ["O", 0.33, 0.7681, 0.8771], ["O", 0.5091, 0.9952, 0.9631], ["O", 0.5211, 0.2482, 0.897], ["Be", 0.4609, 0.93, 0.6527], ["Be", 0.6478, 0.9903, 0.9613], ["O", 0.6402, 0.8452, 0.9659], ["Sr", 0.8152, 0.9323, 0.6131], ["Be", 0.3731, 0.0148, 0.9527], ["O", 0.7872, 0.6535, 0.7439], ["O", 0.2598, 0.8516, 0.7616], ["Sr", 0.167, 0.5865, 0.7769]]}, "definitions": "The barrier for holes is the channel's valence edge less the insulator's, and that for electrons is the insulator's conduction edge less the channel's. By our own rule, the glass's valence edge passes over one filled level for every 20 anions, which in oxides usually puts it 0.2 to 0.7 eV under the highest, and with nitrogen can put it further. Its conduction edge passes over up to as many empty levels that are spread over fewer than ten atoms.", "notes_on_the_results": {"known_limit": "Against 12 measured cases on GaN and SiC, ten of this method's conduction edges were within about 0.8 eV, as often high as low. MgO's was about 3 eV too low, and that of an oxide of Al and Ti 1.5 eV too high. So a change in the barrier for electrons between insulators was no better than predicting none. "}, "run_times": ["r²SCAN and HSE06 on the channel's crystal (4 atoms): 11 s on 16 vCPUs (Intel Xeon).", "melt, quench and vibrations of the glass with PET-MAD, 6 runs (116 atoms): 2,767 to 3,716 s each on 4 vCPUs (AMD EPYC).", "r²SCAN relaxation of the glass in the DFT code, 6 runs (116 atoms): 220 to 583 s each on 16 vCPUs (AMD EPYC, Intel Xeon).", "levels of the glass in the DFT code, once with HSE06 and twice with dielectric-dependent PBE0, 6 runs (116 atoms): 228 to 408 s each on 16 vCPUs (AMD EPYC, Intel Xeon).", "melt and quench of the insulator on the channel with PET-MAD, 10 runs (297 atoms): 1,052 to 1,552 s each on 16 vCPUs (AMD EPYC, Intel Xeon).", "r²SCAN relaxation of the stack in the DFT code, 10 runs (387 atoms): 393 to 773 s each on 16 vCPUs (AMD EPYC, Intel Xeon)."]}